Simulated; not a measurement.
{"what": "Decomposition of Mo((CH3)3CN)2Cl2 in the gas", "formula": "MoC8H18N2Cl2", "abbreviations": {"(CH3)3CN": "tert-butylimido, bound by N"}, "about": "The first step by which one uncharged molecule falls into two, in the gas, which competes with atomic layer deposition. Routes of several steps, chains of radicals, reactions between molecules and those on surfaces weren't searched, and any of them can be far faster. The molecule is a precursor, a co-reactant or a possible by-product of a cycle that deposits a conductor, and may never have been made. Formulas show which atoms are joined, and no multiple bonds.", "method": {"program": "The DFT code, in Gaussian basis sets, with all electrons and scalar relativity (X2C), but for the values that are marked as in plane waves.", "search": "The learned potential OrbMol-v2 searched each species' shapes, conformers and spins. It also ranked the breaking of every bond outside a ring, and the usual eliminations, in which an atom or group moves through a ring of up to six to another that then leaves. It sought the saddles of up to six with low products. DFT followed the loss of each ligand from a metal, and what the potential found likeliest of the rest. Retro-ene steps, those that break two bonds of a ring, and most within one alkyl group weren't searched.", "structures": "The lowest few forms of each low spin, and the saddles, were relaxed in PBE0-D3(BJ), which also gave the harmonic vibrations. That used x2c-TZVPPall on C and H, and the energies' basis on other atoms.", "energies": "Single points on those structures, each with a search for lower electronic states, in x2c-TZVPPall (quadruple zeta from K on) with added diffuse functions, and with no counterpoise correction. Open shells are unrestricted, and so is a singlet where that lowers it. Each species has the spin that is lowest in ωB97M-V, which is the main method, and a saddle has the molecule's. ωB97M(2) is a double hybrid, which can fail badly for a partly filled d shell.", "CCSD(T)": "On restricted Hartree–Fock orbitals, in x2c-TZVPPall, plus MP2's change on going to x2c-QZVPPall with added diffuse functions. Hf to Hg instead have cc-pwCVTZ-PP and cc-pwCVQZ-PP, with core potentials. The valence is correlated, with any shells just under it. It isn't extrapolated to a complete basis.", "plane_waves": "Four functionals that are used on metals' surfaces are shown for comparison, and enter no rate. They are PAW single points on the same structures and spins, with 10 Å or more between periodic images, and cutoffs centred on 510 or 570 eV. RPBE has no dispersion, and optB88-vdW is close kin to rev-vdW-DF2, so their agreement shows little.", "thermal_terms": "An ideal gas of rigid rotors with unscaled harmonic vibrations, in one conformer. The entropy of modes under about 100 cm⁻¹ is damped by Grimme's formula. All the methods share these terms, and the spin–orbit shift.", "charges_and_bond_orders": "Intrinsic charges come from the DFT code's own form of intrinsic atomic orbitals, and bond orders are Wiberg–Mayer indices in similar orbitals.", "rates": "A channel with a saddle has transition-state theory's rate, with no tunnelling. One without is a rough ceiling, as no path was calculated: the equilibrium constant, times the rate at which its products would rejoin at every collision of hard spheres 5 Å across. That ceiling and kT/h cap every channel. A barrier to rejoining, a change of spin or the need to line up can make the real rate lower by powers of ten. Each is then slowed to 100 Pa of N2 by Lindemann and Hinshelwood's formula, with strong collisions and harmonic states. They're forward rates alone, and an error of 10 kJ/mol changes one 8-fold at 300 °C. The shared entropies' error can be tenfold too, and isn't in the spread."}, "check_against_measurements": "On 36 measured main-group bond enthalpies (nearly all to H, halogens or alkyls, and none of them to Ga or In), ωB97M-V is off by a mean of 10 kJ/mol (3.1%), and passes the marks that were set beforehand. A check on 9 measured activation energies (of β-hydride elimination from alkyls of B, Al and Ga, and of the decay of SiH4, Si2H6 and GeH4) missed its marks, as only 5 gave a saddle in PBE0. With ωB97M-V added for such saddles, 9 of the same cases give one, and ωB97M-V is off by a mean of 10 kJ/mol (6.3%), and most on Si2H6, whose saddle lies under its products. Its changes between like molecules are 83% off, and too few are clear for a verdict. On 30 measured transition metals' bond enthalpies (nearly all to F, Cl or methyl, and none of them to Zr or Hf), ωB97M-V is off by a mean of 18 kJ/mol (4.8%), and passes the marks that were set beforehand. Those had too few cases like this molecule's fastest channel to check it. Against 5 measured rates of silanes' and aluminium alkyls' eliminations at high pressure, the rates were off by a mean factor of 18.1 in ωB97M-V, 19.8 in PBE0-D3(BJ) and 86.0 in r²SCAN-D4. As free-energy barriers, in ωB97M-V, 8 differences between them of over 0.2 eV (0.68 on average) were 29% off, and 100% had the right sign. So ωB97M-V missed our pass mark (tenfold, with differences under 50% off and 85% right in sign). No transition metal's rate was checked, nor the slowing at low pressure.", "searched": {"starts_of_the_molecule": 36, "channels_ranked_by_the_learned_potential": 9, "saddles_sought": 2, "saddles_that_it_found": 2}, "doubts": ["Some of these results are doubtful; see the notes after them."], "channels": [{"reaction": "Mo((CH3)3CN)2Cl2 → Mo(CH3C(CH3)N)((CH3)3CN)Cl2 + CH3", "how": "a covalent bond breaks", "products_less_the_molecule": {"enthalpy_at_298_K_kJ_per_mol": {"ωB97M-V": 250.7, "PBE0-D3(BJ)": 248.1, "r²SCAN-D4": 232.9, "ωB97M(2)": 284.5, "CCSD(T)": 274.4}, "agreement": "They agree on its sign, and span 52 kJ/mol, or 21% of ωB97M-V's.", "the_same_in_plane_waves": {"rev-vdW-DF2": 256.3, "r²SCAN+rVV10": 235.6, "optB88-vdW": 249.6, "RPBE": 208.9}, "spin–orbit_shift_within_those_kJ_per_mol (self-consistent two-component PBE0's)": -0.1, "PBE0-D3(BJ)_entropy_at_298_K_and_1_bar_J_per_mol_K": 198}, "ceiling_on_the_forward_rate_at_300_°C": {"log10_per_s_in_100_Pa_of_N2": {"ωB97M-V": -2.6, "PBE0-D3(BJ)": -2.3, "r²SCAN-D4": -0.9, "ωB97M(2)": -5.6, "CCSD(T)": -4.7}, "in_ωB97M-V": {"at_high_pressure": {"log10_per_s": -2.6, "Arrhenius_energy_kJ_per_mol": 249, "log10_of_the_prefactor_per_s": 20.1}, "log10_of_the_share_of_10_Pa_of_this_reactant_that_this_step_alone_would_split_at_equilibrium": -4.3}}}, {"reaction": "Mo((CH3)3CN)2Cl2 → Mo((CH3)3CN)(NH)Cl2 + CH3C(CH2)CH3", "how": "H moves from C to N through a ring of 4 atoms, and the bond between that N and C breaks", "products_less_the_molecule": {"enthalpy_at_298_K_kJ_per_mol": {"ωB97M-V": 100.6, "PBE0-D3(BJ)": 113.3, "r²SCAN-D4": 104.1, "ωB97M(2)": 113.7, "CCSD(T)": 110.1}, "agreement": "They agree on its sign, and span 13 kJ/mol, or 13% of ωB97M-V's.", "the_same_in_plane_waves": {"rev-vdW-DF2": 98.6, "r²SCAN+rVV10": 106.2, "optB88-vdW": 99.6, "RPBE": 51.8}, "PBE0-D3(BJ)_entropy_at_298_K_and_1_bar_J_per_mol_K": 190}, "saddle": {"notes": "It's the lowest of 40 tries with the learned potential, refined in PBE0-D3(BJ). It was followed downhill to both sides in PBE0-D3(BJ).", "over_the_molecule": {"enthalpy_at_298_K_kJ_per_mol": {"ωB97M-V": 231.0, "PBE0-D3(BJ)": 239.2, "r²SCAN-D4": 221.6, "ωB97M(2)": 232.3, "CCSD(T)": 246.2}, "agreement": "They agree on its sign, and span 25 kJ/mol, or 11% of ωB97M-V's.", "the_same_in_plane_waves": {"rev-vdW-DF2": 216.1, "r²SCAN+rVV10": 221.4, "optB88-vdW": 213.7, "RPBE": 209.0}, "PBE0-D3(BJ)_entropy_at_298_K_and_1_bar_J_per_mol_K": 24}, "in_PBE0-D3(BJ)": {"imaginary_wavenumber_cm⁻¹": 437, "breaking": [{"bond": "C–H", "length_Å": 1.154, "PBE0_order": 0.67}, {"bond": "C–N", "length_Å": 2.729, "PBE0_order": 0.08}], "forming": [{"bond": "N–H", "length_Å": 1.787, "PBE0_order": 0.13}], "atoms_Å": "Mo 0.000 0.000 0.000; C -0.293 3.763 1.797; H -1.177 3.761 2.429; H 0.468 4.489 2.073; H 0.198 2.724 1.888; C -0.531 3.633 0.396; C 0.514 3.949 -0.572; H 1.430 4.317 -0.119; H 0.709 3.047 -1.173; H 0.117 4.680 -1.287; C -1.836 3.188 -0.100; H -2.319 2.494 0.589; H -2.465 4.090 -0.143; H -1.781 2.760 -1.100; N 0.539 1.201 1.018; C 3.272 -1.034 1.001; H 4.092 -1.392 1.629; H 3.069 0.009 1.246; H 3.583 -1.092 -0.043; C 2.021 -1.880 1.231; C 2.291 -3.338 0.867; H 2.593 -3.420 -0.178; H 1.392 -3.938 1.011; H 3.088 -3.746 1.494; C 1.569 -1.770 2.686; H 2.345 -2.151 3.354; H 0.658 -2.348 2.845; H 1.368 -0.729 2.937; N 0.964 -1.402 0.372; Cl 0.400 0.805 -2.170; Cl -2.253 -0.348 0.513"}}, "forward_rate_at_300_°C": {"log10_per_s_in_100_Pa_of_N2": {"ωB97M-V": -6.7, "PBE0-D3(BJ)": -7.5, "r²SCAN-D4": -5.9, "ωB97M(2)": -6.9, "CCSD(T)": -8.1}, "in_ωB97M-V": {"at_high_pressure": {"log10_per_s": -6.7, "Arrhenius_energy_kJ_per_mol": 235, "log10_of_the_prefactor_per_s": 14.7}, "log10_of_the_share_of_10_Pa_of_this_reactant_that_this_step_alone_would_split_at_equilibrium": 0.0}}}, {"reaction": "Mo((CH3)3CN)2Cl2 → Mo((CH3)3CN)Cl2 + (CH3)3CN", "how": "a ligand leaves the metal", "products_less_the_molecule": {"enthalpy_at_298_K_kJ_per_mol": {"ωB97M-V": 406.4, "PBE0-D3(BJ)": 417.0, "r²SCAN-D4": 435.2, "ωB97M(2)": 462.6, "CCSD(T)": 453.7}, "agreement": "They agree on its sign, and span 56 kJ/mol, or 14% of ωB97M-V's.", "the_same_in_plane_waves": {"rev-vdW-DF2": 479.3, "r²SCAN+rVV10": 437.3, "optB88-vdW": 474.4, "RPBE": 406.8}, "spin–orbit_shift_within_those_kJ_per_mol (self-consistent two-component PBE0's)": -0.3, "PBE0-D3(BJ)_entropy_at_298_K_and_1_bar_J_per_mol_K": 224}, "ceiling_on_the_forward_rate_at_300_°C": {"log10_per_s_in_100_Pa_of_N2": {"ωB97M-V": -15.4, "PBE0-D3(BJ)": -16.4, "r²SCAN-D4": -18.0, "ωB97M(2)": -20.5, "CCSD(T)": -19.7}, "in_ωB97M-V": {"at_high_pressure": {"log10_per_s": -15.4, "Arrhenius_energy_kJ_per_mol": 407, "log10_of_the_prefactor_per_s": 21.7}, "log10_of_the_share_of_10_Pa_of_this_reactant_that_this_step_alone_would_split_at_equilibrium": -10.5}}}, {"reaction": "Mo((CH3)3CN)2Cl2 → Mo((CH3)3CN)2Cl + Cl", "how": "a ligand leaves the metal", "products_less_the_molecule": {"enthalpy_at_298_K_kJ_per_mol": {"ωB97M-V": 400.8, "PBE0-D3(BJ)": 409.8, "r²SCAN-D4": 421.2, "ωB97M(2)": 415.1, "CCSD(T)": 402.0}, "agreement": "They agree on its sign, and span 20 kJ/mol, or 5% of ωB97M-V's.", "the_same_in_plane_waves": {"rev-vdW-DF2": 426.2, "r²SCAN+rVV10": 422.4, "optB88-vdW": 422.5, "RPBE": 389.9}, "spin–orbit_shift_within_those_kJ_per_mol (self-consistent two-component PBE0's)": -3.8, "PBE0-D3(BJ)_entropy_at_298_K_and_1_bar_J_per_mol_K": 151}, "ceiling_on_the_forward_rate_at_300_°C": {"log10_per_s_in_100_Pa_of_N2": {"ωB97M-V": -18.8, "PBE0-D3(BJ)": -19.6, "r²SCAN-D4": -20.6, "ωB97M(2)": -20.1, "CCSD(T)": -18.9}, "in_ωB97M-V": {"at_high_pressure": {"log10_per_s": -18.8, "Arrhenius_energy_kJ_per_mol": 400, "log10_of_the_prefactor_per_s": 17.7}, "log10_of_the_share_of_10_Pa_of_this_reactant_that_this_step_alone_would_split_at_equilibrium": -12.3}}}], "these_channels_together": {"conditions": "10 Pa of the vapour in 100 Pa of N2. In ωB97M-V at 300 °C the fastest is Mo((CH3)3CN)2Cl2 → Mo(CH3C(CH3)N)((CH3)3CN)Cl2 + CH3, which has only a ceiling. It's for single molecules, with no oligomer counted.", "fastest_of_them_at_300_°C": "the same in every method", "log10_of_the_ceiling_on_the_forward_rate_per_s": {"100 °C": {"ωB97M-V": -14.7, "PBE0-D3(BJ)": -14.4, "r²SCAN-D4": -12.2, "ωB97M(2)": -18.3, "CCSD(T)": -18.0}, "200 °C": {"ωB97M-V": -7.4, "PBE0-D3(BJ)": -7.1, "r²SCAN-D4": -5.4, "ωB97M(2)": -10.9, "CCSD(T)": -10.0}, "300 °C": {"ωB97M-V": -2.6, "PBE0-D3(BJ)": -2.3, "r²SCAN-D4": -0.9, "ωB97M(2)": -5.6, "CCSD(T)": -4.7}, "400 °C": {"ωB97M-V": 0.8, "PBE0-D3(BJ)": 1.0, "r²SCAN-D4": 2.2, "ωB97M(2)": -1.8, "CCSD(T)": -1.0}}, "spread_across_methods_in_powers_of_ten": {"100 °C": 6.1, "200 °C": 5.5, "300 °C": 4.7, "400 °C": 4.0}, "°C_at_which_the_ceiling_on_the_forward_rate_reaches_0.01_per_s": {"ωB97M-V": 315, "PBE0-D3(BJ)": 310, "r²SCAN-D4": 275, "ωB97M(2)": 395, "CCSD(T)": 370}, "°C_at_which_Mo((CH3)3CN)2Cl2 → Mo(CH3C(CH3)N)((CH3)3CN)Cl2 + CH3_alone_would_split_1%_of_10_Pa_of_its_reactant_at_equilibrium": {"ωB97M-V": 440, "PBE0-D3(BJ)": 435, "r²SCAN-D4": 390, "ωB97M(2)": 540, "CCSD(T)": 510}}, "species": [{"species": "Mo((CH3)3CN)2Cl2", "spin_in_ωB97M-V": "singlet", "in_PBE0-D3(BJ)": {"ligands": [{"ligand": "(CH3)3CN", "count": 2, "distances_Å": {"Mo–N": [1.712]}, "summed_bond_order": 1.94, "intrinsic_charge_e": -0.23}, {"ligand": "Cl", "count": 2, "distances_Å": {"Mo–Cl": [2.289]}, "summed_bond_order": 0.76, "intrinsic_charge_e": -0.41}], "centre's_charge_e": {"intrinsic": 1.28, "Bader": 2.2}, "dipole_moment_D": 4.66, "highest_filled_level_eV": -7.25, "orbital_gap_eV": 5.04, "zero_point_energy_kJ_per_mol": 673.1, "entropy_at_298_K_J_per_mol_K": 565, "atoms_Å": "Mo 0.000 0.000 0.000; C -0.230 3.338 1.712; H -0.310 4.408 1.911; H 0.782 3.017 1.958; H -0.928 2.809 2.363; C -0.548 3.055 0.247; C 0.463 3.736 -0.673; H 1.476 3.398 -0.451; H 0.245 3.505 -1.716; H 0.418 4.818 -0.538; C -1.965 3.519 -0.085; H -2.691 3.010 0.549; H -2.053 4.596 0.076; H -2.203 3.301 -1.126; N -0.495 1.639 0.008; C 3.572 -1.106 1.501; H 4.486 -0.943 2.075; H 3.841 -1.273 0.457; H 3.077 -2.001 1.877; C 2.652 0.107 1.628; C 2.241 0.312 3.084; H 1.725 -0.571 3.462; H 1.571 1.168 3.180; H 3.125 0.490 3.698; C 3.340 1.351 1.074; H 4.263 1.543 1.624; H 2.695 2.225 1.170; H 3.584 1.215 0.020; N 1.469 -0.171 0.861; Cl 0.438 -0.557 -2.176; Cl -1.589 -1.180 1.150"}}, {"species": "Mo((CH3)3CN)2Cl", "spin_in_ωB97M-V": "doublet", "spins_relaxed_in_DFT": ["doublet"], "in_PBE0-D3(BJ)": {"ligands": [{"ligand": "(CH3)3CN", "count": 2, "distances_Å": {"Mo–N": [1.726]}, "summed_bond_order": 1.95, "intrinsic_charge_e": -0.31}, {"ligand": "Cl", "count": 1, "distances_Å": {"Mo–Cl": [2.311]}, "summed_bond_order": 0.69, "intrinsic_charge_e": -0.49}], "centre's_charge_e": {"intrinsic": 1.1, "Bader": 1.87}, "atoms_Å": "Mo 0.000 0.000 0.000; C 2.678 1.244 -2.400; H 2.600 2.047 -1.666; H 1.859 1.351 -3.113; H 3.622 1.354 -2.936; C 2.611 -0.117 -1.713; C 2.730 -1.238 -2.743; H 2.670 -2.211 -2.255; H 1.924 -1.170 -3.475; H 3.684 -1.168 -3.271; C 3.717 -0.242 -0.665; H 3.624 0.545 0.084; H 4.695 -0.156 -1.143; H 3.657 -1.207 -0.161; N 1.351 -0.263 -1.041; C -0.677 3.466 1.977; H -1.715 3.415 1.647; H -0.450 4.498 2.254; H -0.566 2.836 2.860; C 0.259 2.995 0.865; C 0.085 3.861 -0.380; H 0.325 4.902 -0.151; H -0.945 3.814 -0.736; H 0.741 3.518 -1.180; C 1.708 3.032 1.344; H 1.840 2.383 2.211; H 2.381 2.695 0.555; H 1.984 4.050 1.626; N -0.079 1.640 0.529; Cl -0.714 -1.693 1.401"}}, {"species": "Cl", "spin_in_ωB97M-V": "doublet"}, {"species": "Mo((CH3)3CN)Cl2", "spin_in_ωB97M-V": "triplet", "spins_relaxed_in_DFT": ["singlet", "triplet"], "other_low_spins'_electronic_energies_over_it_kJ_per_mol": {"broken-symmetry singlet": {"ωB97M-V": 23.8, "PBE0-D3(BJ)": 27.5, "r²SCAN-D4": 17.8, "ωB97M(2)": 23.3}}, "in_PBE0-D3(BJ)": {"ligands": [{"ligand": "(CH3)3CN", "count": 1, "distances_Å": {"Mo–N": [1.688]}, "summed_bond_order": 2.18, "intrinsic_charge_e": -0.13}, {"ligand": "Cl", "count": 2, "distances_Å": {"Mo–Cl": [2.291]}, "summed_bond_order": 0.77, "intrinsic_charge_e": -0.46}], "centre's_charge_e": {"intrinsic": 1.04, "Bader": 1.71}, "atoms_Å": "Mo 0.000 0.000 0.000; C 1.198 2.726 -2.491; H 2.184 2.432 -2.130; H 0.741 3.388 -1.756; H 1.321 3.273 -3.428; C 0.323 1.498 -2.726; C -1.072 1.909 -3.191; H -1.541 2.569 -2.461; H -0.996 2.438 -4.143; H -1.705 1.033 -3.330; C 0.972 0.547 -3.727; H 1.955 0.233 -3.376; H 0.355 -0.342 -3.867; H 1.089 1.046 -4.690; N 0.176 0.809 -1.471; Cl 0.261 -2.275 -0.078; Cl -0.469 1.328 1.806"}}, {"species": "(CH3)3CN", "spin_in_ωB97M-V": "triplet", "in_PBE0-D3(BJ)": {"bond_lengths_Å": {"C–H": [1.09], "C–C": [1.53], "C–N": [1.42]}, "atoms_Å": "C 0.000 0.000 0.000; H 0.866 0.655 0.103; H -0.081 -0.304 -1.044; H -0.896 0.564 0.268; C 0.134 -1.225 0.913; C -1.074 -2.155 0.744; H -1.988 -1.629 1.025; H -0.973 -3.037 1.377; H -1.166 -2.482 -0.293; C 0.275 -0.790 2.377; H -0.616 -0.240 2.687; H 1.144 -0.144 2.505; H 0.390 -1.658 3.028; N 1.305 -1.936 0.541"}}, {"species": "Mo(CH3C(CH3)N)((CH3)3CN)Cl2", "spin_in_ωB97M-V": "doublet", "spins_relaxed_in_DFT": ["doublet"], "in_PBE0-D3(BJ)": {"ligands": [{"ligand": "(CH3)3CN", "count": 1, "distances_Å": {"Mo–N": [1.7]}, "summed_bond_order": 2.04, "intrinsic_charge_e": -0.21}, {"ligand": "CH3C(CH3)N", "count": 1, "distances_Å": {"Mo–N": [1.845]}, "summed_bond_order": 1.23, "intrinsic_charge_e": -0.17}, {"ligand": "Cl", "count": 2, "distances_Å": {"Mo–Cl": [2.295]}, "summed_bond_order": 0.79, "intrinsic_charge_e": -0.42}], "centre's_charge_e": {"intrinsic": 1.24, "Bader": 2.09}, "atoms_Å": "Mo 0.000 0.000 0.000; C -3.494 -0.501 1.841; H -3.474 -1.466 1.335; H -4.528 -0.263 2.101; H -2.912 -0.580 2.759; C -2.920 0.588 0.937; C -3.720 0.684 -0.359; H -3.709 -0.271 -0.885; H -4.756 0.946 -0.137; H -3.302 1.447 -1.015; C -2.897 1.930 1.665; H -2.491 2.712 1.022; H -2.279 1.869 2.560; H -3.911 2.212 1.956; N -1.566 0.228 0.621; C -1.015 2.966 -2.119; H -1.295 2.958 -1.068; H -0.526 3.915 -2.353; H -1.918 2.915 -2.735; C -0.103 1.823 -2.437; C 0.491 1.779 -3.810; H 1.089 2.677 -3.990; H -0.300 1.769 -4.565; H 1.118 0.899 -3.932; N 0.175 0.917 -1.592; Cl 1.364 1.366 1.241; Cl 0.452 -2.225 -0.337"}}, {"species": "CH3", "spin_in_ωB97M-V": "doublet", "in_PBE0-D3(BJ)": {"bond_lengths_Å": {"C–H": [1.08]}, "atoms_Å": "C 0.000 0.000 0.000; H 0.208 0.568 0.894; H -0.318 -1.029 0.076; H 0.110 0.460 -0.970"}}, {"species": "Mo((CH3)3CN)(NH)Cl2", "spin_in_ωB97M-V": "singlet", "in_PBE0-D3(BJ)": {"ligands": [{"ligand": "(CH3)3CN", "count": 1, "distances_Å": {"Mo–N": [1.699]}, "summed_bond_order": 2.01, "intrinsic_charge_e": -0.17}, {"ligand": "Cl", "count": 2, "distances_Å": {"Mo–Cl": [2.282]}, "summed_bond_order": 0.77, "intrinsic_charge_e": -0.4}, {"ligand": "NH", "count": 1, "distances_Å": {"Mo–N": [1.722]}, "summed_bond_order": 1.94, "intrinsic_charge_e": -0.35}], "centre's_charge_e": {"intrinsic": 1.31, "Bader": 2.22}, "atoms_Å": "Mo 0.000 0.000 0.000; C 2.094 2.762 1.856; H 2.683 1.977 2.329; H 2.248 3.694 2.402; H 2.450 2.892 0.834; C 0.611 2.398 1.866; C -0.217 3.473 1.172; H -0.115 4.421 1.703; H -1.273 3.198 1.159; H 0.121 3.616 0.144; C 0.119 2.169 3.293; H -0.932 1.879 3.296; H 0.696 1.379 3.775; H 0.231 3.087 3.872; N 0.466 1.160 1.151; Cl 1.897 -0.624 -1.103; Cl -1.171 -1.609 1.117; N -1.055 0.778 -1.117; H -1.507 1.652 -1.360"}}, {"species": "CH3C(CH2)CH3", "spin_in_ωB97M-V": "singlet", "in_PBE0-D3(BJ)": {"bond_lengths_Å": {"C–H": [1.08, 1.09], "C–C": [1.33, 1.5]}, "atoms_Å": "C 0.000 0.000 0.000; H -0.482 0.463 -0.853; H 0.556 0.648 0.667; C -0.087 -1.308 0.218; C 0.572 -1.965 1.389; H 1.279 -2.731 1.056; H -0.168 -2.475 2.014; H 1.108 -1.246 2.008; C -0.849 -2.218 -0.691; H -1.301 -1.676 -1.521; H -1.642 -2.738 -0.144; H -0.194 -2.993 -1.101"}}], "relaxed_again_in_plane_waves": {"method": "From the same search, relaxed in rev-vdW-DF2 with the spin held, and with vibrations by finite differences. Its entropy is harmonic, at 1 bar, with softer modes raised to 50 cm⁻¹.", "species": [{"species": "Mo((CH3)3CN)2Cl2", "in_rev-vdW-DF2": {"spin": "singlet", "entropy_at_298_K_J_per_mol_K": 592, "wavenumbers_cm⁻¹_(imaginary_as_negative)": "22 50 50 56 57 72 97 132 172 197 206 206 216 260 262 266 268 278 299 346 352 352 358 379 403 456 500 538 554 579 600 790 791 897 897 902 902 934 935 1009 1010 1010 1013 1131 1145 1186 1194 1196 1198 1200 1236 1339 1342 1342 1343 1372 1376 1418 1419 1431 1434 1434 1435 1441 1443 1445 1448 1465 1466 2946 2947 2947 2948 2952 2953 3018 3018 3019 3020 3025 3026 3028 3028 3030 3031 3032 3034"}}]}, "notes_on_the_results": {"doubts": ["ωB97M-V's energy of Mo((CH3)3CN)2Cl2 → Mo((CH3)3CN)Cl2 + (CH3)3CN is 47 kJ/mol below CCSD(T)'s 466 (both electronic), so the main value is unsure.", "In PBE0-D3(BJ), (CH3)3CN has a rearranged form, with 1 C–C bond broken and 1 C–N bond formed, that is about 213 kJ/mol lower. The values are for the intact form."]}, "run_times": ["search over shapes, conformers and spins, with the learned potential OrbMol-v2, 3 runs (27 to 31 atoms): 152 to 209 s each on 16 vCPUs (AMD EPYC).", "rev-vdW-DF2 relaxations and vibrations in plane waves, in the DFT code (31 atoms): 2,470 s on 16 vCPUs (AMD EPYC).", "single points in four functionals in plane waves, in the DFT code, 5 runs (27 to 31 atoms): 119 to 253 s each on 16 vCPUs (AMD EPYC).", "PBE0-D3(BJ) relaxations and vibrations, in the DFT code, 3 runs (27 to 31 atoms): 464 to 1,335 s each on 16 vCPUs (AMD EPYC).", "single points in four functionals, with PBE0's charges and bond orders, in the DFT code, 4 runs (27 to 31 atoms): 162 to 267 s each on 16 vCPUs (AMD EPYC).", "survey of the ways to fall apart, with the learned potential OrbMol-v2 (31 atoms): 74 s on 16 vCPUs (Intel Xeon).", "PBE0 single points without and with spin–orbit coupling, in the DFT code, 2 runs (31 atoms): 27 to 29 s each on 16 vCPUs (AMD EPYC).", "CCSD(T) in a triple-zeta basis, and MP2 in a quadruple-zeta one, in the DFT code, 5 runs (17 to 31 atoms): 69 to 293 s each on one H200.", "PBE0 single points without and with spin–orbit coupling, in the DFT code, 4 runs (17 to 30 atoms): 17 to 290 s each on 8 vCPUs (AMD EPYC).", "PBE0-D3(BJ) relaxations and vibrations, in the DFT code, 4 runs (1 to 14 atoms): 5 to 56 s each on 4 vCPUs (AMD EPYC).", "single points in four functionals, with PBE0's charges and bond orders, in the DFT code, 4 runs (1 to 14 atoms): 4 to 42 s each on 4 vCPUs (AMD EPYC).", "PBE0 single points without and with spin–orbit coupling, in the DFT code, 4 runs (2 to 14 atoms): 3 to 18 s each on 4 vCPUs (AMD EPYC).", "CCSD(T) in a triple-zeta basis, and MP2 in a quadruple-zeta one, in the DFT code, 2 runs (1 to 4 atoms): 3 to 4 s each on 4 vCPUs (AMD EPYC).", "single points in four functionals in plane waves, in the DFT code, 6 runs (1 to 19 atoms): 67 to 276 s each on 8 vCPUs (AMD EPYC).", "search over shapes, conformers and spins, with the learned potential OrbMol-v2, 5 runs (4 to 19 atoms): 16 to 117 s each on 4 vCPUs (AMD EPYC, Intel Xeon).", "PBE0-D3(BJ) relaxations and vibrations, in the DFT code, 2 runs (17 to 19 atoms): 542 to 625 s each on 8 vCPUs (AMD EPYC).", "single points in four functionals, with PBE0's charges and bond orders, in the DFT code, 3 runs (17 to 19 atoms): 126 to 468 s each on 8 vCPUs (AMD EPYC).", "CCSD(T) in a triple-zeta basis, and MP2 in a quadruple-zeta one, in the DFT code (14 atoms): 115 s on 16 vCPUs (AMD EPYC).", "search for a saddle point, with the learned potential OrbMol-v2, 2 runs (31 atoms): 576 to 780 s each on 16 vCPUs (AMD EPYC).", "CCSD(T) in a triple-zeta basis, and MP2 in a quadruple-zeta one, in the DFT code (19 atoms): 350 s on 32 vCPUs (AMD EPYC).", "CCSD(T) in a triple-zeta basis, and MP2 in a quadruple-zeta one, in the DFT code (12 atoms): 16 s on 8 vCPUs (AMD EPYC).", "PBE0-D3(BJ) saddle search and vibrations, in the DFT code (31 atoms): 852 s on 16 vCPUs (AMD EPYC)."]}